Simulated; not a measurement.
{"material": "amorphous Ge₂₅Si₆Te₄₁Se₂₈", "nominal_atomic_percent": {"Ge": 25.0, "Se": 28.0, "Si": 6.0, "Te": 41.0}, "how_its_cells_were_made": "A learned potential (a NEP) cooled 6 melts of about 100 atoms (starting temperature 1200 K) at 0.7 K/ps, under 0.3 GPa, and another, PET-MAD, annealed them. VASP, in r²SCAN+rVV10 without spin, then relaxed each glass's atoms and volume at 0 K. The melts were cooled under a load, which was chosen to bring six trial glasses near their measured densities. So fast a quench leaves more disorder than a real glass has, and the composition may really crystallise or unmix.", "cell": "Number 6 of 6. One cell's values scatter about the glass's.", "atoms_in_the_cell": {"Ge": 25, "Se": 28, "Si": 6, "Te": 41}, "structure": {"method": "A learned potential's quench, last relaxed in r²SCAN+rVV10 by our DFT code.", "cubic_cell_side_angstrom": 14.697, "positions_angstrom": {"Ge": [[1.99, 1.52, 10.1], [4.87, 3.62, 5.18], [2.09, 0.95, 4.49], [14.37, 9.87, 11.11], [11.39, 7.49, 14.36], [8.07, 1.86, 12.36], [14.6, 9.15, 0.1], [8.24, 8.19, 4.97], [2.76, 7.7, 12.71], [2.58, 0.96, 2.07], [12.62, 11.61, 5.2], [3.99, 12.26, 3.33], [5.63, 7.02, 0.12], [10.17, 12.61, 2.0], [13.17, 14.56, 3.15], [10.67, 1.1, 0.24], [13.87, 2.79, 1.05], [8.79, 7.86, 7.45], [2.7, 5.58, 11.44], [4.29, 13.52, 8.63], [11.82, 4.12, 12.79], [7.55, 10.55, 8.83], [8.33, 4.51, 6.23], [0.3, 13.22, 10.37], [0.7, 9.28, 3.46]], "Se": [[6.25, 12.31, 4.08], [12.32, 9.43, 0.7], [13.75, 12.13, 7.29], [6.33, 8.71, 1.66], [9.22, 14.49, 12.85], [12.49, 5.19, 10.71], [4.52, 11.39, 7.56], [6.54, 4.88, 0.63], [4.42, 5.52, 3.78], [12.96, 8.88, 9.45], [11.95, 2.0, 2.51], [5.78, 14.64, 7.13], [1.31, 5.82, 9.5], [3.26, 6.96, 0.27], [11.87, 13.63, 0.54], [0.42, 7.55, 1.77], [12.72, 5.5, 14.58], [2.92, 2.61, 6.05], [9.46, 6.88, 0.95], [12.33, 9.29, 5.81], [6.09, 4.36, 7.09], [8.18, 11.72, 6.87], [0.2, 7.92, 12.63], [8.6, 14.55, 1.88], [9.69, 9.44, 8.98], [6.73, 12.07, 14.43], [7.04, 11.55, 10.86], [14.49, 2.33, 9.47]], "Si": [[14.61, 4.34, 10.56], [13.78, 9.84, 7.52], [5.03, 4.06, 2.14], [6.11, 12.51, 6.33], [7.64, 14.1, 14.52], [8.57, 8.95, 1.15]], "Te": [[13.5, 6.21, 6.54], [10.82, 13.44, 4.63], [8.93, 10.31, 13.7], [6.07, 1.34, 14.01], [6.37, 7.51, 12.35], [12.85, 1.79, 13.12], [6.1, 2.16, 3.43], [1.15, 3.9, 12.7], [11.06, 12.08, 10.87], [2.35, 13.13, 5.04], [9.23, 4.13, 13.1], [1.24, 11.24, 14.43], [1.08, 7.12, 5.27], [0.38, 4.14, 3.39], [4.52, 9.52, 11.94], [2.16, 14.48, 12.08], [9.3, 10.09, 3.34], [9.32, 2.13, 5.74], [4.76, 13.28, 11.2], [0.33, 0.28, 1.02], [14.0, 11.69, 3.02], [11.47, 13.98, 8.97], [5.11, 4.68, 11.08], [14.35, 0.93, 5.39], [1.51, 9.11, 7.29], [4.15, 2.7, 9.33], [11.75, 2.7, 6.79], [4.14, 13.75, 1.17], [6.22, 8.24, 8.22], [8.69, 5.81, 4.04], [2.97, 3.27, 0.93], [7.83, 1.81, 9.76], [3.28, 9.75, 2.93], [12.59, 4.46, 4.4], [10.5, 8.26, 12.12], [1.88, 14.4, 8.18], [13.37, 11.85, 12.57], [5.64, 8.6, 5.55], [9.69, 5.59, 8.19], [1.74, 10.93, 9.98], [10.6, 1.77, 9.87]]}}, "density": {"method": "The volume that VASP's r²SCAN+rVV10 gave after the learned potential's quench.", "known_error": "It was about 4% under the measured density in 32 chalcogenide glasses and films.", "g_per_cm3": 4.93}, "thermal_conductivity": {"method": "Calculated by the harmonic theory of Allen and Feldman, in r²SCAN+rVV10 without spin, by our plane-wave PAW DFT code. That relaxed the cell's atoms again at its volume, to 0.003 eV/Å, and found its force constants by perturbation theory, at 300 eV and Γ. They were interpolated to 4×4×4 wavevectors. The long-ranged forces of the Born charges are left out in this cell, where the filled and empty levels at that k-point, which may be a defect's, lie within 0.5 eV, and the levels there are smeared by 0.05 eV. A mode's diffusivity sums its couplings to the others by the heat flux, and we gave that sum's delta function a Gaussian's standard deviation of 0.35 meV, which is four spacings of the lower half of the modes. The modes have Bose–Einstein statistics, and the structure is frozen at every temperature. Anharmonicity, the long free paths of sound waves, any electrons' heat and a film's interfaces are left out.", "known_error": "It usually reads low, and it failed its check on changes. For about 35 chalcogenide glasses and films at room temperature, it gave a median of about 0.75 of the measured value, and 0.6 to 1.15 for eight in ten. Most bulk selenides read about 0.7, as did Ge₂Sb₂Te₅, the best-measured film, while one laboratory's films and two Te-rich glasses mostly read high. It followed the changes among bulk Ge–Ga–Se glasses, but among like tellurides it did worse than assuming none. Other temperatures are unchecked, and many such glasses soften or crystallise below 600 K.", "at_300_k_w_per_m_k": 0.131, "along_x_y_and_z_at_300_k_w_per_m_k": [0.128, 0.138, 0.127], "by_temperature_w_per_m_k": {"100 K": 0.122, "150 K": 0.127, "200 K": 0.13, "250 K": 0.131, "300 K": 0.131, "400 K": 0.132, "500 K": 0.132, "600 K": 0.132}}, "run_times": ["r²SCAN+rVV10 relaxation, perturbation theory and Allen–Feldman sums in our DFT code (100 atoms): 1,174 s on 16 vCPUs (AMD EPYC)."]}